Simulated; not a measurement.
{"material": "Hf5Ir3", "space_group": "P6_3/mcm (193)", "method": "Plane-wave PAW DFT in our DFT code, on a perfect, fully ordered crystal, which may really be disordered, or stable only at another pressure or temperature. The main method, r²SCAN, relaxed it at 0 K within its space group, and searched its primitive cell for a lower electronic or magnetic state. Its Fermi surface is in r²SCAN, PBEsol, LAK (the meta-GGA of Lebeda, Aschebrock and Kümmel), HSE06 and r²SCAN with spin–orbit coupling, all from that structure and any moments, with no further search. Spin–orbit coupling is left out unless it's named. The interpolated bands were cut into sheets at a row of energies, for a thermal mean at 295 K, and Chambers's formula was summed over the electrons' semiclassical orbits on them, without magnetic breakdown. Except in any section on phonons, the scattering isn't calculated. Every state is assumed to have either the same mean free path λ or the same relaxation time, whose size then cancels from the weak-field Hall coefficient. In r²SCAN, PBEsol, LAK, HSE06 and r²SCAN with spin–orbit coupling the sheets are the program's coarser ones, since the run with the usual ones failed. The Hall tensors for assumed scattering in r²SCAN, PBEsol, LAK, HSE06 and r²SCAN with spin–orbit coupling, at 295 K, and any bands' parts of them, come instead from further runs, in which our own code summed the weak-field limit of Chambers's formula over the sheets' triangles, with no orbits. Those sheets were cut at the usual accuracy.", "definitions": "The Hall tensor R is that of E = (R B) × J, and is negative for electrons. Its mean is a third of its trace. The Hall density is 1/|eR|, from that mean, and counts the carriers only for a single round pocket. ρλ is the resistivity times an equal path, and its mean is that of the mean conductivity. The Hall mobility is the size of the mean R over the mean resistivity, so in an anisotropic metal it mixes directions. It's left out where the anisotropy is extreme, or puts it above the mobility for every choice of axes. The ballistic conductance is per area of the named plane. x lies along a, y in the plane of a and b, and z at right angles to both.", "tests": "Our tests, as shares of a Hall tensor's largest component (or of 0.5e-10 m³/C, if that is more), for assumed scattering: in the main method, finer meshes and sheets moved about 4,000 metals' tensors at 0 K by a median 0.3%, about one in 100 by over 10%, and the worst by 56%. Our own sum over the triangles stands in for the orbits where the usual sheets failed, where ρλ differs over tenfold between directions, or where the tensors at 0 and 295 K lie very far apart. In PBEsol, VASP with BoltzTraP2 repeated 131 cells of up to 8 atoms within a median 2.5% for equal paths and 5% for equal times, though a tenth were over about 20% off, and the worst 73%. The finer settings moved the mean transverse magnetoresistance at 100 T nm by a median 0.3% of itself and up to 20%, where it's over 0.001%. HSE06's k-mesh is twice as coarse as the others', and neither it nor the phonons' meshes were tested.", "lab_check": "Our Hall coefficients missed their lab check, which was fixed beforehand for equal paths. In 15 nonmagnetic compounds at room temperature, two of them silicides and none an aluminide, the main method's differed from the measured ones by a median 59%, with one sign wrong, and 5 of 14 elements' signs were wrong too. For equal times the compounds' differed by 57%, with no sign wrong. With the phonons' own scattering they differed by 39%, with no sign wrong, in the 14 that gave a value. Most of the measurements are of films or were read off figures, and three doubtful ones were left out. Other studies of three of our worst misses, which we looked for only afterwards, differ from those used by up to tenfold and lie nearer to ours, so these figures may overstate our errors up to twofold.", "series": ["Crystals in P6_3/mcm with 6 Ir and 4+6 X in the primitive cell: Hall coefficients", "Crystals in P6_3/mcm with 4+6 Hf and 6 X in the primitive cell: Hall coefficients"], "doubts": ["Some of these results are doubtful; see the notes after them."], "with_the_phonons'_scattering": "Its phonons weren't calculated, so its stability is unchecked too.", "Hall_coefficient_at_295_K_for_assumed_scattering_1e-10_m3_C": {"r²SCAN": {"equal_mean_free_paths": {"field along a": -1.27, "field along c": -13.6, "mean": -5.38}, "equal_relaxation_times": {"field along a": -0.164, "field along c": -24.1, "mean": -8.14}}, "PBEsol": {"equal_mean_free_paths": {"field along a": 1.54, "field along c": -8.51, "mean": -1.81}, "equal_relaxation_times": {"field along a": 3.18, "field along c": -17.1, "mean": -3.58}}, "LAK": {"equal_mean_free_paths": {"field along a": -5.06, "field along c": -13.8, "mean": -7.98}, "equal_relaxation_times": {"field along a": -3.42, "field along c": -24.7, "mean": -10.5}}, "HSE06": {"equal_mean_free_paths": {"field along a": -5.35, "field along c": -10.9, "mean": -7.21}, "equal_relaxation_times": {"field along a": -3.93, "field along c": -25.7, "mean": -11.2}}, "r²SCAN with spin–orbit coupling": {"equal_mean_free_paths": {"field along a": 0.591, "field along c": -18.0, "mean": -5.59}, "equal_relaxation_times": {"field along a": 0.227, "field along c": -33.1, "mean": -10.9}}}, "its_mean_for_equal_paths": {"sign": "All 5 methods with a value have it negative, though they share that assumption.", "range_across_methods_1e-10_m3_C": 6.17, "as_percent_of_their_mean_size": 110.0}, "from_that_mean": {"r²SCAN": {"sign": "as of electrons", "Hall_density_1e22_per_cm3": 1.16, "Hall_density_per_atom": 0.218, "Hall_mobility_for_each_nm_of_path_cm2_V_s": 2.54}, "PBEsol": {"sign": "as of electrons", "Hall_density_1e22_per_cm3": 3.45, "Hall_density_per_atom": 0.649, "Hall_mobility_for_each_nm_of_path_cm2_V_s": 0.946}, "LAK": {"sign": "as of electrons", "Hall_density_1e22_per_cm3": 0.782, "Hall_density_per_atom": 0.147, "Hall_mobility_for_each_nm_of_path_cm2_V_s": 3.77}, "HSE06": {"sign": "as of electrons", "Hall_density_1e22_per_cm3": 0.866, "Hall_density_per_atom": 0.163, "Hall_mobility_for_each_nm_of_path_cm2_V_s": 3.16}, "r²SCAN with spin–orbit coupling": {"sign": "as of electrons", "Hall_density_1e22_per_cm3": 1.12, "Hall_density_per_atom": 0.21, "Hall_mobility_for_each_nm_of_path_cm2_V_s": 2.21}}, "by_band_in_r²SCAN_for_equal_paths": {"about": "The bands near the Fermi level, upwards in energy, but for those with next to no part. Two that a screw axis sticks together on a face of the zone count as one.", "bands": [{"percent_of_the_conductivity": 0.0, "part_of_the_mean_Hall_coefficient_1e-10_m3_C": 0.028}, {"percent_of_the_conductivity": 11.4, "part_of_the_mean_Hall_coefficient_1e-10_m3_C": 3.75}, {"percent_of_the_conductivity": 77.8, "part_of_the_mean_Hall_coefficient_1e-10_m3_C": -4.65}, {"percent_of_the_conductivity": 10.8, "part_of_the_mean_Hall_coefficient_1e-10_m3_C": -4.5}]}, "magnetoresistance": {"about": "The rise of the resistivity in a field, in % and to no finer than 0.001, for equal paths. It depends only on the field times the path. A mean is over fields and currents along x, y and z. These values have no lab check.", "transverse_mean": {"r²SCAN": {"100 T nm": 5.2, "1000 T nm": 92.0}, "PBEsol": {"100 T nm": 5.6, "1000 T nm": 100.0}, "LAK": {"100 T nm": 5.0, "1000 T nm": 97.0}, "HSE06": {"100 T nm": 4.5, "1000 T nm": 95.0}, "r²SCAN with spin–orbit coupling": {"100 T nm": 4.4, "1000 T nm": 88.0}}, "longitudinal_mean": {"r²SCAN": {"100 T nm": 2.4, "1000 T nm": 27.0}, "PBEsol": {"100 T nm": 2.9, "1000 T nm": 35.0}, "LAK": {"100 T nm": 2.3, "1000 T nm": 27.0}, "HSE06": {"100 T nm": 1.9, "1000 T nm": 22.0}, "r²SCAN with spin–orbit coupling": {"100 T nm": 2.0, "1000 T nm": 28.0}}, "in_r²SCAN_at_100_T_nm": {"field along x": {"current along x": 3.0, "current along y": 5.7, "current along z": 6.0}, "field along y": {"current along x": 5.7, "current along y": 2.9, "current along z": 6.0}, "field along z": {"current along x": 3.8, "current along y": 3.8, "current along z": 1.2}}}, "Fermi_surface": {"r²SCAN": {"rho_lambda_1e-16_ohm_m2": {"along a": 29.1, "along c": 13.8, "mean": 21.2}, "mean_speed_1e5_m_s": 2.46, "ballistic_conductance_1e15_S_m2": {"(0001)": 0.445, "(10-10)": 0.275, "(11-20)": 0.274, "(10-11)": 0.409}}, "PBEsol": {"rho_lambda_1e-16_ohm_m2": {"along a": 27.3, "along c": 11.9, "mean": 19.1}, "mean_speed_1e5_m_s": 2.52, "ballistic_conductance_1e15_S_m2": {"(0001)": 0.507, "(10-10)": 0.295, "(11-20)": 0.293, "(10-11)": 0.461}}, "LAK": {"rho_lambda_1e-16_ohm_m2": {"along a": 29.6, "along c": 13.4, "mean": 21.2}, "mean_speed_1e5_m_s": 2.24, "ballistic_conductance_1e15_S_m2": {"(0001)": 0.458, "(10-10)": 0.275, "(11-20)": 0.276, "(10-11)": 0.413}}, "HSE06": {"rho_lambda_1e-16_ohm_m2": {"along a": 34.0, "along c": 13.7, "mean": 22.8}, "mean_speed_1e5_m_s": 2.56, "ballistic_conductance_1e15_S_m2": {"(0001)": 0.445, "(10-10)": 0.246, "(11-20)": 0.247, "(10-11)": 0.39}}, "r²SCAN with spin–orbit coupling": {"rho_lambda_1e-16_ohm_m2": {"along a": 38.8, "along c": 15.0, "mean": 25.3}, "mean_speed_1e5_m_s": 2.1, "ballistic_conductance_1e15_S_m2": {"(0001)": 0.401, "(10-10)": 0.212, "(11-20)": 0.213, "(10-11)": 0.354}}}, "at_0_K": {"Hall_coefficient_1e-10_m3_C": {"r²SCAN": {"equal_mean_free_paths": {"field along a": -1.27, "field along c": -23.5, "mean": -8.68}, "equal_relaxation_times": {"field along a": -2.4, "field along c": -32.1, "mean": -12.3}}}, "largest_change_of_a_component_with_finer_meshes_and_sheets_in_r²SCAN": {"equal_mean_free_paths": {"1e-10_m3_C": 0.094, "percent_of_the_largest_component": 0.4}, "equal_relaxation_times": {"1e-10_m3_C": 0.11, "percent_of_the_largest_component": 0.4}}}, "copper_calculated_likewise": {"Hall_coefficient_at_295_K_1e-10_m3_C": {"with_the_phonons'_scattering": {"r²SCAN": -0.399, "PBEsol": -0.389, "RPBE": -0.477}, "equal_mean_free_paths": {"r²SCAN": -0.357, "PBEsol": -0.358, "LAK": -0.35, "HSE06": -0.375}, "equal_relaxation_times": {"r²SCAN": -0.452, "PBEsol": -0.453, "LAK": -0.444, "HSE06": -0.472}}, "transverse_magnetoresistance_at_100_T_nm_percent": {"r²SCAN": 0.027, "PBEsol": 0.027, "LAK": 0.027, "HSE06": 0.028}}, "structure_in_r²SCAN": {"conventional_cell": {"lengths_A": [7.9427, 7.9427, 5.5034], "angles_deg": [90.0, 90.0, 120.0]}, "primitive_vectors_A": [[7.9427, 0.0, 0.0], [-3.9713, 6.8785, 0.0], [0.0, 0.0, 5.5034]], "fractional_sites": [["Hf", 0.3333, 0.6667, 0.0], ["Hf", 0.6667, 0.3333, 0.5], ["Hf", 0.6667, 0.3333, 0.0], ["Hf", 0.3333, 0.6667, 0.5], ["Hf", 0.241, 0.0, 0.25], ["Hf", 0.0, 0.241, 0.25], ["Hf", 0.759, 0.759, 0.25], ["Hf", 0.759, 0.0, 0.75], ["Hf", 0.0, 0.759, 0.75], ["Hf", 0.241, 0.241, 0.75], ["Ir", 0.6, 0.0, 0.25], ["Ir", 0.0, 0.6, 0.25], ["Ir", 0.4, 0.4, 0.25], ["Ir", 0.4, 0.0, 0.75], ["Ir", 0.0, 0.4, 0.75], ["Ir", 0.6, 0.6, 0.75]]}, "notes_on_the_results": {"doubts": ["In HSE06 the program warned of a possible lower state, with a gap or unpaired spins, though true metals can get that warning too. None was searched for.", "In r²SCAN its ρλ differs 2.1-fold between directions, so a polycrystal's Hall coefficient can lie far from this mean."]}, "run_times": ["r²SCAN relaxation of the crystal, with a search for lower electronic states, in our DFT code (16 atoms): 276 s on 32 vCPUs (AMD EPYC 9755).", "r²SCAN Fermi sheets at 295 K, with their orbits in a magnetic field, in our DFT code, in which at least one calculation stopped for want of memory: 127 s on 16 vCPUs (AMD EPYC 9755).", "r²SCAN Fermi sheets at 295 K, with their orbits in a magnetic field, in our DFT code (16 atoms): 242 s on 16 vCPUs (Intel Xeon).", "r²SCAN Fermi sheets at 0 K, with their orbits in a magnetic field, in our DFT code, 2 runs (16 atoms): 88 to 110 s each on 16 vCPUs (AMD EPYC 9755, AMD EPYC 9R45).", "PBEsol Fermi sheets at 295 K, with their orbits in a magnetic field, in our DFT code, in which at least one calculation stopped for want of memory: 89 s on 16 vCPUs (AMD EPYC 9755).", "PBEsol Fermi sheets at 295 K, with their orbits in a magnetic field, in our DFT code (16 atoms): 163 s on 16 vCPUs (AMD EPYC).", "LAK Fermi sheets at 295 K, with their orbits in a magnetic field, in our DFT code, in which at least one calculation stopped for want of memory: 162 s on 16 vCPUs (AMD EPYC 9755).", "LAK Fermi sheets at 295 K, with their orbits in a magnetic field, in our DFT code (16 atoms): 274 s on 16 vCPUs (AMD EPYC 9755).", "HSE06 Fermi sheets at 295 K, with their orbits in a magnetic field, in our DFT code, in which at least one calculation stopped for want of memory: 287 s on 16 vCPUs (AMD EPYC 9755).", "HSE06 Fermi sheets at 295 K, with their orbits in a magnetic field, in our DFT code (16 atoms): 119 s on 16 vCPUs (Intel Xeon).", "r²SCAN with spin–orbit coupling Fermi sheets at 295 K, with their orbits in a magnetic field, in our DFT code, in which at least one calculation stopped for want of memory: 2,151 s on 16 vCPUs (AMD EPYC 9755).", "r²SCAN with spin–orbit coupling Fermi sheets at 295 K, with their orbits in a magnetic field, in our DFT code (16 atoms): 589 s on 16 vCPUs (AMD EPYC 9755).", "r²SCAN Fermi sheets at 295 K, for the sum over their triangles, in our DFT code (16 atoms): 671 s on 16 vCPUs (AMD EPYC).", "PBEsol Fermi sheets at 295 K, for the sum over their triangles, in our DFT code (16 atoms): 837 s on 16 vCPUs (Intel Xeon).", "LAK Fermi sheets at 295 K, for the sum over their triangles, in our DFT code (16 atoms): 821 s on 16 vCPUs (Intel Xeon 6975P-C).", "HSE06 Fermi sheets at 295 K, for the sum over their triangles, in our DFT code (16 atoms): 999 s on 16 vCPUs (AMD EPYC).", "r²SCAN with spin–orbit coupling Fermi sheets at 295 K, for the sum over their triangles, in our DFT code, in which at least one calculation stopped for want of memory: 900 s on 16 vCPUs (AMD EPYC 9755).", "r²SCAN with spin–orbit coupling Fermi sheets at 295 K, for the sum over their triangles, in our DFT code, in which at least one calculation stopped for want of memory: 251 s on 32 vCPUs (AMD EPYC).", "r²SCAN with spin–orbit coupling Fermi sheets at 295 K, for the sum over their triangles, in our DFT code (16 atoms): 1,610 s on 32 vCPUs (AMD EPYC)."]}